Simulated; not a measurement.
{"material": "In(101) on ZrO₂(−111) (baddeleyite structure)", "family": "metal films on oxides and halides", "design": {"metal": "In(101)", "substrate": "ZrO2(-111)"}, "interface": "In(101) on ZrO₂(−111) (baddeleyite structure)", "metal_structure": "body-centred tetragonal", "model": "A clean film on a clean face, at 0 K. It is strained to a common cell with at least six of its atoms to a layer, and never to a smaller one or a multiple of that, even where the two lattices match, so it usually meets the face at many different sites. The work of adhesion is the work to part them, or twice the metal's surface energy if that is less. The contact angle follows from it by the Young–Dupré equation.", "method": "r²SCAN+rVV10 with PAW at 450 eV, in the DFT code. The learned potential PET-MAD searched for the face's reconstruction and the film's placing, and DFT relaxed the lowest that it found, with the ceramic's lower half held and the film's outer layers rigid. There is no dipole correction. Each material's crystal and surface energy, and an insulator's band edges, were calculated once beforehand, and aren't among this design's timed runs.", "check_against_measurements": {"summary": "The work of adhesion was compared with published wetting, mostly read at second hand (Harding 1970, Ogino 1973, Li 1992, Gladkikh 2015, and others). Nearly all is of liquid drops, whose works were divided by 0.78, the median ratio of the liquids' measured tensions to the calculated surface energies. On 46 pairs, changes were 0.73 J/m² off, against 0.84 for predicting none, but changes of substrate alone were no better than predicting none, and Fe, Co and Ni on silica came out about 1 J/m² too low. So the least change is supported only for a change of metal. A single contact angle, fitted to all pairs, does better, at 0.60. Pairs that reacted in the laboratory were left out, though some are allowed here, such as Ti on MgO. The angle was not scored, and the height and the barrier are unchecked. Three pairs that were found later, on Y₂O₃ and BaTiO₃, were missed by 0.4 to 0.6 J/m², and leave those figures nearly as they are. Only 16 of the listed crystals were compared, so the rest are unchecked, as are films of Sb, Bi and compounds.", "properties": {"work of adhesion": {"bar": "missed, with an error in a change of 0.73 J/m² where at most 0.45 was allowed, and 73% of signs right where 80% were needed", "least_change_taken_as_resolved": "0.8 J/m²"}}, "failed": {"a work of adhesion's change between two substrates": "an error in a change of 0.68 J/m², against a bar of 0.45 and 0.60 for predicting no change"}}, "work_of_adhesion_J_per_m2": 0.57, "work_to_part_J_per_m2": 0.57, "work_to_part_before_sides_relax_J_per_m2": 0.71, "work_to_part_by_PET_MAD_J_per_m2": 0.26, "given_back_as_sides_relax_J_per_m2": {"film": 0.04, "ceramic": 0.1}, "contact_angle_degrees": 84, "metal_surface_energy_J_per_m2": 0.52, "ceramic_surface_energy_mean_of_both_faces_J_per_m2": 1.38, "first_layer_above_highest_ceramic_atom_angstrom": 2.22, "first_layer_to_nearest_ceramic_atom": {"In–O": {"least_angstrom": 2.22, "mean_angstrom": 2.94, "film_atoms": 14, "film_atoms_near_the_least": 4, "near_means_within_angstrom": 0.35}, "In–Zr": {"least_angstrom": 3.38, "mean_angstrom": 3.69, "film_atoms": 14, "film_atoms_near_the_least": 6, "near_means_within_angstrom": 0.35}}, "in_the_top_angstrom_of_a_cell_of_the_bare_face": "4 O and 1 Zr", "area_angstrom2": 133.0, "film_principal_strains": [0.0129, -0.0123], "angle_as_laid_between_film_shortest_in_plane_bond_and_face_shortest_repeat_degrees": 61.9, "k_mesh": [4, 2, 1], "electron_barrier_with_HSE06_edges_eV": 1.08, "ceramic_HSE06_gap_on_its_mesh_eV": 5.23, "barrier_range_over_the_middle_atoms_eV": 0.85, "barrier_definition": "The bulk's HSE06 conduction edge, lined up on the electrostatic potential at the slab's middle atoms, less the slab's r²SCAN+rVV10 Fermi level. The range is the span of those atoms' line-ups. That span is between single sites of a thin, relaxed slab, and isn't the mean's error. In 173 test designs the innermost atoms alone moved the mean by at most about 0.25 eV.", "bulk_HSE06_and_r2SCAN_edges_seconds_on_16_CPUs": 103, "crystals": ["ZrO₂ is indexed in P21/c, with a = 5.131 Å, b = 5.232 Å, c = 5.290 Å, β = 99.2°, as DFT relaxed it."], "structure_relaxed_by_PET_MAD": {"cell_angstrom": [[6.755, 0.0, 0.0], [3.009, 19.697, 0.0], [0.0, 0.0, 30.401]], "elements": ["O", "O", "O", "O", "O", "O", "O", "O", "O", "Zr", "Zr", "Zr", "O", "O", "O", "Zr", "Zr", "Zr", "Zr", "Zr", "Zr", "O", "O", "O", "Zr", "Zr", "Zr", "O", "O", "O", "O", "O", "O", "O", "O", "O", "O", "O", "O", "O", "O", "O", "O", "O", "O", "Zr", "Zr", "Zr", "O", "O", "O", "Zr", "Zr", "Zr", "Zr", "Zr", "Zr", "O", "O", "O", "Zr", "Zr", "Zr", "O", "O", "O", "O", "O", "O", "O", "O", "O", "O", "O", "O", "O", "O", "O", "O", "O", "O", "Zr", "Zr", "Zr", "O", "O", "O", "Zr", "Zr", "Zr", "Zr", "Zr", "Zr", "O", "O", "O", "Zr", "Zr", "Zr", "O", "O", "O", "O", "O", "O", "O", "O", "O", "In", "In", "In", "In", "In", "In", "In", "In", "In", "In", "In", "In", "In", "In", "In", "In", "In", "In", "In", "In", "In", "In", "In", "In", "In", "In", "In", "In", "In", "In", "In", "In", "In", "In", "In", "In", "In", "In", "In", "In", "In", "In", "In", "In", "In", "In", "In", "In", "In", "In", "In", "In", "In", "In", "In", "In"], "positions_angstrom": [[1.728, 1.572, 5.5], [4.982, 8.137, 5.5], [8.237, 14.703, 5.5], [4.702, 2.448, 5.938], [7.957, 9.013, 5.938], [4.457, 15.579, 5.938], [3.224, 5.801, 6.017], [6.479, 12.367, 6.017], [2.979, 18.932, 6.017], [6.711, 1.498, 6.373], [3.211, 8.064, 6.373], [6.466, 14.63, 6.373], [6.868, 3.634, 6.358], [3.368, 10.199, 6.358], [6.623, 16.765, 6.358], [4.855, 4.407, 6.643], [8.11, 10.973, 6.643], [4.61, 17.539, 6.643], [1.436, 5.115, 6.913], [4.691, 11.681, 6.913], [7.945, 18.246, 6.913], [6.225, 6.0, 6.698], [2.725, 12.566, 6.698], [5.98, 19.131, 6.698], [3.099, 1.501, 6.938], [6.354, 8.067, 6.938], [2.854, 14.633, 6.938], [2.896, 3.671, 7.44], [6.15, 10.236, 7.44], [2.65, 16.802, 7.44], [5.1, 0.525, 7.634], [1.6, 7.091, 7.634], [4.854, 13.657, 7.634], [1.13, 1.45, 7.989], [4.385, 8.015, 7.989], [7.64, 14.581, 7.989], [5.102, 4.09, 8.623], [8.356, 10.656, 8.623], [4.856, 17.222, 8.623], [1.15, 4.805, 9.0], [4.405, 11.371, 9.0], [7.659, 17.937, 9.0], [3.37, 1.708, 9.226], [6.625, 8.273, 9.226], [3.125, 14.839, 9.226], [3.125, 3.917, 9.546], [6.38, 10.483, 9.546], [2.88, 17.048, 9.546], [3.343, 5.962, 9.634], [6.598, 12.528, 9.634], [3.098, 19.093, 9.634], [4.875, 0.29, 9.808], [1.375, 6.855, 9.808], [4.63, 13.421, 9.808], [1.389, 0.954, 9.969], [4.644, 7.52, 9.969], [7.899, 14.086, 9.969], [6.183, 1.86, 10.162], [2.683, 8.43, 10.156], [5.94, 15.0, 10.156], [6.38, 3.904, 10.228], [2.882, 10.466, 10.228], [6.135, 17.036, 10.232], [6.177, 6.107, 10.578], [2.678, 12.68, 10.59], [5.933, 19.238, 10.587], [1.62, 2.998, 10.807], [4.877, 9.568, 10.804], [8.133, 16.136, 10.816], [4.423, 3.744, 11.178], [7.685, 10.31, 11.172], [4.173, 16.872, 11.186], [1.64, 6.405, 11.843], [4.893, 13.007, 11.851], [8.146, 19.525, 11.845], [1.17, 0.698, 12.175], [4.422, 7.275, 12.165], [7.674, 13.848, 12.183], [6.638, 4.17, 12.364], [3.146, 10.734, 12.365], [6.382, 17.287, 12.382], [6.381, 6.335, 12.766], [2.891, 12.895, 12.784], [6.14, 19.471, 12.777], [3.288, 1.82, 13.073], [6.549, 8.384, 13.065], [3.047, 14.947, 13.124], [1.331, 2.718, 12.876], [4.589, 9.274, 12.872], [7.849, 15.849, 12.886], [4.668, 3.419, 13.151], [7.933, 9.963, 13.139], [4.411, 16.548, 13.155], [2.638, 4.216, 13.425], [5.916, 10.779, 13.39], [9.153, 17.349, 13.428], [2.844, 6.331, 13.441], [6.106, 12.856, 13.439], [9.345, 19.476, 13.442], [6.259, 2.008, 13.716], [2.764, 8.565, 13.718], [6.033, 15.141, 13.805], [4.828, 5.394, 13.826], [8.095, 11.944, 13.84], [4.586, 18.518, 13.862], [0.98, 6.241, 14.333], [4.256, 12.733, 14.343], [7.503, 19.415, 14.348], [10.196, 20.922, 16.827], [12.4, 23.094, 16.587], [9.711, 14.812, 16.926], [11.359, 18.038, 16.703], [13.812, 20.249, 16.401], [8.664, 23.65, 16.972], [10.338, 26.161, 16.47], [8.655, 9.45, 16.789], [10.77, 11.94, 16.424], [12.792, 15.17, 16.402], [8.137, 17.417, 16.944], [13.446, 26.253, 16.899], [12.2, 9.142, 16.654], [7.397, 12.394, 16.857], [10.275, 22.79, 19.54], [11.814, 25.595, 19.486], [9.905, 17.179, 19.578], [11.781, 19.991, 19.517], [13.592, 22.797, 19.555], [8.511, 25.657, 19.52], [7.223, 8.721, 19.497], [9.236, 11.562, 19.522], [11.353, 14.327, 19.564], [13.196, 17.187, 19.566], [8.365, 19.99, 19.478], [10.579, 8.73, 19.405], [12.532, 11.475, 19.403], [7.87, 14.389, 19.512], [8.716, 21.968, 22.202], [10.593, 24.782, 22.202], [8.338, 16.34, 22.202], [10.216, 19.154, 22.202], [12.093, 21.968, 22.202], [13.97, 24.782, 22.202], [6.084, 7.899, 22.202], [7.961, 10.712, 22.202], [9.838, 13.526, 22.202], [11.716, 16.34, 22.202], [13.593, 19.154, 22.202], [9.461, 7.899, 22.202], [11.338, 10.712, 22.202], [13.216, 13.526, 22.202], [10.512, 21.121, 24.901], [12.389, 23.935, 24.901], [10.134, 15.493, 24.901], [12.012, 18.307, 24.901], [13.889, 21.121, 24.901], [9.012, 23.935, 24.901], [10.889, 26.749, 24.901], [9.757, 9.866, 24.901], [11.634, 12.68, 24.901], [13.512, 15.493, 24.901], [8.634, 18.307, 24.901], [14.266, 26.749, 24.901], [6.38, 9.866, 24.901], [8.257, 12.68, 24.901]]}, "structure_relaxed_by_DFT": {"cell_angstrom": [[6.755, 0.0, 0.0], [3.009, 19.697, 0.0], [0.0, 0.0, 30.401]], "elements": ["O", "O", "O", "O", "O", "O", "O", "O", "O", "Zr", "Zr", "Zr", "O", "O", "O", "Zr", "Zr", "Zr", "Zr", "Zr", "Zr", "O", "O", "O", "Zr", "Zr", "Zr", "O", "O", "O", "O", "O", "O", "O", "O", "O", "O", "O", "O", "O", "O", "O", "O", "O", "O", "Zr", "Zr", "Zr", "O", "O", "O", "Zr", "Zr", "Zr", "Zr", "Zr", "Zr", "O", "O", "O", "Zr", "Zr", "Zr", "O", "O", "O", "O", "O", "O", "O", "O", "O", "O", "O", "O", "O", "O", "O", "O", "O", "O", "Zr", "Zr", "Zr", "O", "O", "O", "Zr", "Zr", "Zr", "Zr", "Zr", "Zr", "O", "O", "O", "Zr", "Zr", "Zr", "O", "O", "O", "O", "O", "O", "O", "O", "O", "In", "In", "In", "In", "In", "In", "In", "In", "In", "In", "In", "In", "In", "In", "In", "In", "In", "In", "In", "In", "In", "In", "In", "In", "In", "In", "In", "In", "In", "In", "In", "In", "In", "In", "In", "In", "In", "In", "In", "In", "In", "In", "In", "In", "In", "In", "In", "In", "In", "In", "In", "In", "In", "In", "In", "In"], "positions_angstrom": [[1.728, 1.572, 5.5], [4.982, 8.137, 5.5], [8.237, 14.703, 5.5], [4.702, 2.448, 5.938], [7.957, 9.013, 5.938], [4.457, 15.579, 5.938], [3.224, 5.801, 6.017], [6.479, 12.367, 6.017], [2.979, 18.932, 6.017], [6.711, 1.498, 6.373], [3.211, 8.064, 6.373], [6.466, 14.63, 6.373], [6.868, 3.634, 6.358], [3.368, 10.199, 6.358], [6.623, 16.765, 6.358], [4.855, 4.407, 6.643], [8.11, 10.973, 6.643], [4.61, 17.539, 6.643], [1.436, 5.115, 6.913], [4.691, 11.681, 6.913], [7.945, 18.246, 6.913], [6.225, 6.0, 6.698], [2.725, 12.566, 6.698], [5.98, 19.131, 6.698], [3.099, 1.501, 6.938], [6.354, 8.067, 6.938], [2.854, 14.633, 6.938], [2.896, 3.671, 7.44], [6.15, 10.236, 7.44], [2.65, 16.802, 7.44], [5.1, 0.525, 7.634], [1.6, 7.091, 7.634], [4.854, 13.657, 7.634], [1.13, 1.45, 7.989], [4.385, 8.015, 7.989], [7.64, 14.581, 7.989], [5.102, 4.09, 8.623], [8.356, 10.656, 8.623], [4.856, 17.222, 8.623], [1.15, 4.805, 9.0], [4.405, 11.371, 9.0], [7.659, 17.937, 9.0], [3.37, 1.708, 9.226], [6.625, 8.273, 9.226], [3.125, 14.839, 9.226], [3.125, 3.917, 9.546], [6.38, 10.483, 9.546], [2.88, 17.048, 9.546], [3.343, 5.962, 9.634], [6.598, 12.528, 9.634], [3.098, 19.093, 9.634], [4.875, 0.29, 9.808], [1.375, 6.855, 9.808], [4.63, 13.421, 9.808], [1.389, 0.954, 9.969], [4.644, 7.52, 9.969], [7.899, 14.086, 9.969], [6.178, 1.862, 10.127], [2.674, 8.43, 10.124], [5.938, 15.004, 10.119], [6.376, 3.903, 10.243], [2.885, 10.459, 10.243], [6.134, 17.035, 10.243], [6.159, 6.1, 10.539], [2.672, 12.676, 10.56], [5.922, 19.232, 10.55], [1.614, 3.0, 10.787], [4.871, 9.57, 10.772], [8.131, 16.141, 10.793], [4.419, 3.739, 11.15], [7.694, 10.324, 11.139], [4.175, 16.866, 11.161], [1.631, 6.37, 11.791], [4.891, 13.012, 11.808], [8.143, 19.508, 11.798], [1.168, 0.706, 12.144], [4.413, 7.292, 12.139], [7.675, 13.866, 12.147], [6.632, 4.161, 12.346], [3.147, 10.721, 12.357], [6.382, 17.275, 12.358], [6.384, 6.34, 12.743], [2.904, 12.899, 12.763], [6.156, 19.471, 12.761], [3.289, 1.825, 13.015], [6.565, 8.397, 12.946], [3.055, 14.953, 13.067], [1.33, 2.719, 12.886], [4.592, 9.27, 12.917], [7.857, 15.855, 12.89], [4.668, 3.409, 13.151], [7.936, 9.961, 13.135], [4.419, 16.54, 13.152], [2.635, 4.207, 13.414], [5.93, 10.801, 13.313], [9.163, 17.352, 13.396], [2.852, 6.331, 13.409], [6.127, 12.861, 13.404], [9.368, 19.48, 13.413], [6.222, 1.991, 13.632], [2.715, 8.538, 13.652], [6.024, 15.14, 13.757], [4.816, 5.396, 13.763], [8.104, 11.964, 13.799], [4.593, 18.515, 13.813], [0.961, 6.252, 14.268], [4.264, 12.751, 14.285], [7.502, 19.421, 14.283], [10.225, 20.857, 16.524], [12.081, 23.319, 16.57], [9.796, 14.883, 16.636], [11.542, 18.035, 16.582], [13.748, 20.429, 16.316], [8.46, 23.495, 16.643], [10.204, 26.133, 16.414], [8.685, 9.354, 16.52], [10.693, 11.914, 16.337], [12.93, 15.222, 16.299], [8.265, 17.588, 16.639], [13.516, 26.29, 16.655], [12.22, 9.198, 16.254], [7.432, 12.413, 16.669], [10.124, 22.722, 19.225], [11.881, 25.428, 19.242], [9.962, 16.954, 19.259], [11.742, 19.936, 19.235], [13.56, 22.577, 19.252], [8.485, 25.537, 19.245], [7.289, 8.491, 19.192], [9.139, 11.439, 19.236], [11.469, 14.066, 19.2], [13.221, 17.105, 19.27], [8.403, 19.802, 19.184], [10.567, 8.64, 19.084], [12.478, 11.185, 19.038], [7.958, 14.341, 19.247], [8.563, 21.887, 21.849], [10.44, 24.701, 21.849], [8.185, 16.259, 21.849], [10.063, 19.073, 21.849], [11.94, 21.887, 21.849], [13.818, 24.701, 21.849], [5.931, 7.817, 21.849], [7.808, 10.631, 21.849], [9.685, 13.445, 21.849], [11.563, 16.259, 21.849], [13.44, 19.073, 21.849], [9.308, 7.817, 21.849], [11.185, 10.631, 21.849], [13.063, 13.445, 21.849], [10.359, 21.04, 24.549], [12.236, 23.854, 24.549], [9.981, 15.412, 24.549], [11.859, 18.226, 24.549], [13.736, 21.04, 24.549], [8.859, 23.854, 24.549], [10.736, 26.668, 24.549], [9.604, 9.784, 24.549], [11.481, 12.598, 24.549], [13.359, 15.412, 24.549], [8.481, 18.226, 24.549], [14.114, 26.668, 24.549], [6.227, 9.784, 24.549], [8.104, 12.598, 24.549]]}, "run_times": ["search of a film's placings with PET-MAD (164 atoms): 148 s on 16 vCPUs (AMD EPYC).", "r²SCAN+rVV10 relaxation of a slab, 5 runs (56 to 164 atoms): 46 to 843 s each on 16 vCPUs (AMD EPYC, Intel Xeon).", "r²SCAN+rVV10 levels of a slab (164 atoms): 144 s on 16 vCPUs (AMD EPYC)."]}